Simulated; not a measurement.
{"formula": "NdSb", "space_group": "Fm-3m", "property": "Seebeck coefficient against doping and temperature", "of": {"carriers": "electrons"}, "method": {"name": "Boltzmann equation at a constant relaxation time, on r²SCAN's bands with spin–orbit coupling and without rVV10", "program": "VASP 6.6.1 and BoltzTraP2 26.3.1", "known_error": "In our tests on six undoped semimetals at 300 K, it had the wrong sign in four, and missed the measured coefficients by 9 to 177 μV/K. In later tests with our DFT code on ScAs and WSi₂, whose bands overlap by over 1 eV, it had the right signs, and missed their small coefficients by up to 7 μV/K. Our only test on a doped crystal whose bands overlap by over 0.1 eV in r²SCAN was Cu₃SbSe₄, which is really a semiconductor, and there it missed measured coefficients by up to 340 μV/K."}, "notes": ["The bands are VASP's, with its own PAW files, since our DFT code can't give spin–orbit coupling with the PAW files that we made to hold 4f in the core. So their gap without the coupling can differ from the ground state's.", "Each mass is that of one parabolic band with as many electrons and the same conductivity or Seebeck coefficient. Those are of the electrons alone, and count the undoped crystal's own among them.", "While one sign of carrier conducts, the coefficient depends on how the relaxation time changes with energy, and not on its length. The second set of values has scattering in proportion to the density of states, which in doped crystals missed measurements by more, nearly always falling short, and sometimes had the wrong sign. Among undoped semimetals it had the measured sign in CoSi, NbP, NbAs, TaAs and ScAs, but on r²SCAN's bands not in Fe₂VAl.", "Doping only moves the Fermi level in the static crystal's bands, which is crude at 10²¹ per cm³. Phonon drag and polarons are left out, and whether the crystal can be so doped or so heated isn't calculated.", "The remaining notes are on the crystal's structure and ground state.", "Nd is calculated as trivalent, with its 4f electrons held in the core, so their moment and levels are left out. Its PAW file is pslibrary's, regenerated with an added f projector that was set by agreement with VASP.", "The ground state's values with spin–orbit coupling are our DFT code's without it, plus the changes that VASP finds in r²SCAN, since our DFT code can't add it with our PAW files that hold 4f electrons in the core."], "caution": "Some of these results are doubtful; see the notes after them.", "values": {"net_doping_per_cm3": [1e+18, 1e+19, 1e+20, 1e+21], "seebeck_coefficient_microvolt_per_K": {"300 K": [-8, -8, -9, -11], "600 K": [-15, -16, -17, -22], "900 K": [-20, -20, -22, -32]}, "seebeck_coefficient_with_scattering_by_density_of_states_microvolt_per_K": {"300 K": [-3, -3, -3, -2], "600 K": [-7, -7, -6, -5], "900 K": [-9, -9, -9, -8]}, "conductivity_over_relaxation_time_1e18_per_ohm_m_s": {"300 K": [95, 95, 98, 130], "600 K": [97, 97, 100, 130], "900 K": [99, 100, 100, 140]}, "undoped_seebeck_coefficient_microvolt_per_K": {"300 K": -8, "600 K": -15, "900 K": -20}, "undoped_seebeck_coefficient_with_scattering_by_density_of_states_microvolt_per_K": {"300 K": -3, "600 K": -7, "900 K": -9}, "undoped_conductivity_over_relaxation_time_1e18_per_ohm_m_s": {"300 K": 95, "600 K": 97, "900 K": 99}, "undoped_carriers_of_each_sign_per_cm3": {"300 K": 3.9e+20, "600 K": 4.1e+20, "900 K": 4.4e+20}, "fermi_level_above_the_conduction_band_bottom_eV": {"300 K": [0.34, 0.34, 0.37, 0.59], "600 K": [0.34, 0.34, 0.37, 0.58], "900 K": [0.34, 0.34, 0.36, 0.58]}, "conductivity_mass_in_electron_masses": {"300 K": [0.21, 0.21, 0.22, 0.29], "600 K": [0.21, 0.22, 0.22, 0.29], "900 K": [0.23, 0.23, 0.23, 0.3]}, "seebeck_mass_in_electron_masses": {"300 K": [0.51, 0.51, 0.53, 0.65], "600 K": [0.53, 0.53, 0.54, 0.65], "900 K": [0.55, 0.55, 0.56, 0.66]}, "highest_power_factor_over_relaxation_time_1e10_W_per_m_K2_s": {"300 K": 1.7, "600 K": 6.5, "900 K": 14}, "doping_at_that_power_factor_per_cm3": {"300 K": 1e+21, "600 K": 1e+21, "900 K": 1e+21}, "seebeck_coefficient_at_that_power_factor_microvolt_per_K": {"300 K": -11, "600 K": -22, "900 K": -32}, "overlap_of_these_bands_eV": 1.1}, "structure": {"cell": {"a": 6.37}, "sites": [["Nd", "4a", 0, 0, 0], ["Sb", "4b", 0.5, 0.5, 0.5]], "relaxed_in": "r²SCAN+rVV10", "starting_structure": "a measured one from the Crystallography Open Database"}, "ground_state": {"method": "r²SCAN+rVV10", "program": "our DFT code", "energy_above_hull_meV_per_atom": 0, "magnetic_order_without_4f_moments": "none"}, "notes_on_the_results": {"notes": ["The undoped crystal's own electrons and holes change the coefficient by 10 μV/K or more up to 10²⁰ per cm³ at 300 K, up to 10²¹ at 600 K and up to 10²¹ at 900 K, and the second set's often at heavier doping and lower temperature too. Those values hang on the overlap, and on giving electrons and holes the same relaxation time. r²SCAN can close a real gap. In our DFT code and without spin–orbit coupling, HSE06 gives these bands no gap.", "The bands have an overlap of 1.10 eV, against an overlap of 0.93 eV without spin–orbit coupling. A narrow gap or an overlap can change much with the method, and these results with it. The 4f electrons of Nd are held in the core. That leaves out their moments, which would scatter the carriers, and their levels, which may lie in the gap and trap them.", "Within 0.3 eV of their bottom, the conduction bands have minima at a point near k = (0.82, 0, 0) (6 valleys). Here k is in the reciprocal axes of the conventional cell. Valleys with a barrier of under 15 meV between them count as one.", "BoltzTraP2 interpolated the bands from 562 k-points that symmetry leaves distinct, and misses further points in and around the overlap by about 1 meV.", "If the real crystal has a gap, even HSE06 may leave it too narrow or closed, since the structure was relaxed without one, which can move the bonds that set it.", "The undoped values hang on the overlap, and the coefficient above all on the assumption that electrons and holes have the same relaxation time.", "The highest power factor is sought among the dopings of 10¹⁷ to 10²¹ per cm³ that give the coefficient the carriers' own sign, and leave the Fermi level within 0.5 eV of the overlap. At 300, 600 and 900 K it is still rising at one of those limits. At 300, 600 and 900 K its coefficient is under 100 μV/K in size, so the carriers' own conduction of heat would leave a poor thermoelectric."]}, "run_times": {"this_property": ["VASP, r²SCAN single point, 2 runs (2 atoms): 18 s (4×4×4 k-mesh, light settings) and 42 s (12×12×12 k-mesh) on 4 vCPUs (AMD EPYC).", "VASP, r²SCAN single point with band energies (2 atoms, 9×9×9 k-mesh, bands at 72 k-points): 98 s on 4 vCPUs (Intel Xeon).", "VASP, r²SCAN+SOC single point with band energies, 4 runs (2 atoms, 9×9×9 k-mesh): from 9.8 min (bands at 29 k-points) to 32 min (bands at 240 k-points) on 4 vCPUs (Intel Xeon), summing to 90 min.", "BoltzTraP2, band interpolation and Boltzmann transport (2 atoms, 8 bands, 562 irreducible k-points): 22 s on 4 vCPUs (Intel Xeon).", "BoltzTraP2, band interpolation and search for valleys (2 atoms, 8 bands, 562 irreducible k-points): 17 s on 4 vCPUs (Intel Xeon).", "Together these used 6.2 vCPU-hours."]}}